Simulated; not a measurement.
{"formula": "Ce3MnGaS7", "space_group": "P6_3", "property": "relaxed structure and formation energy", "method": {"name": "r²SCAN", "program": "dft", "known_error": "On compounds other than oxides and halides in our tests, it missed measured formation enthalpies by 0.06 eV per atom and volumes by 1.6% on average."}, "notes": ["A learned potential took the relaxation's first steps, and DFT finished it. No distortion of lower symmetry was looked for, except any that an order of spins or orbitals brings, so the crystal may be unstable against one.", "The hull is built from a list of measured and predicted phases of these elements, in the same method. Most of those were relaxed by a learned potential and then loosely by DFT, which in a few left the potential's cell as it was.", "In our tests the cohesive energies of 22 transition metals missed by 0.4 eV per atom on average, and a compound carries its elements' errors in proportion.", "A label such as S1 counts that element's sites, in the structure's order.", "Our list of phases has no other structure of this formula, so none was compared.", "r²SCAN leaves the 4f electron of trivalent Ce at the Fermi level, which can make an insulator a metal. A partly filled 4f shell has several states in r²SCAN, and a calculation can end in one that is up to 0.1 eV per atom above the lowest.", "r²SCAN can choose the wrong magnetic order, or give one to a crystal that really has none.", "The moment on Ce is the spin alone, without the orbital moment, which opposes the spin and is usually larger."], "caution": "Some of these results are doubtful; see the notes after them.", "values": {"formation_energy_eV_per_atom": -1.902, "energy_above_hull_meV_per_atom": 0, "cohesive_energy_eV_per_atom": 5.12, "band_gap_eV": 0.94, "gap_is_direct": true, "least_direct_gap_eV": 0.94, "density_g_per_cm3": 4.73, "volume_Å3_per_atom": 22.5, "magnetic_order": "antiferromagnetic", "kind_of_order_is_decided_in_this_method": false, "net_moment_μB_per_formula_unit": 0.0, "dimensions_of_bonding": 3, "is_polar": true, "nearest_neighbours_Å": {"Ga–S": 2.24, "Mn–S": 2.55, "Ce–S": 2.85}, "neighbours": {"Ce": "8 S (7 at 2.85 to 3.05 and 1 at 3.56 Å) and 1 Mn at 3.56 Å [1 more S at 4.22 Å]", "Mn": "6 S (3 at 2.55 and 3 at 2.61 Å) and 2 Mn at 3.04 Å [MnS₆ octahedron]", "Ga": "4 S (1 at 2.24 and 3 at 2.28 Å) [GaS₄ tetrahedron, angles 105 to 113°]", "S1": "1 Ga at 2.24 Å and 3 Ce at 2.90 Å", "S2": "2 Mn at 2.55 and 2.61 Å (72° apart) and 4 Ce (3 at 2.90 to 3.01 and 1 at 3.56 Å)", "S3": "1 Ga at 2.28 Å and 3 Ce (1 at 2.85, 1 at 2.93 and 1 at 3.05 Å)"}, "shortest_distances_of_other_pairs_Å": {"Ce–Ga": 3.63}, "lowest_mixture_of_other_formulas": [{"formula": "Ce3GaS6", "space_group": "Cmc2_1", "share_of_atoms": 0.833, "formation_energy_eV_per_atom": -2.04, "structure_is_by_analogy": true}, {"formula": "MnS", "space_group": "F-43m", "share_of_atoms": 0.167, "formation_energy_eV_per_atom": -1.12, "structure_is_from": "the Materials Project"}], "energy_above_that_mixture_meV_per_atom": -15}, "structure": {"cell": {"a": 10.128, "c": 6.079}, "sites": [["Ce", "6c", 0.1438, 0.3755, 0], ["Mn", "2a", 0, 0, 0.2903], ["Ga", "2b", "1/3", "2/3", 0.4186], ["S", "2b", "1/3", "2/3", 0.7872], ["S", "6c", 0.0923, 0.2356, 0.5495], ["S", "6c", 0.0974, 0.5788, 0.2696]], "relaxed_in": "r²SCAN", "before_relaxation": {"source": "a calculated one from the Open Quantum Materials Database", "space_group": "P6_3", "cell": {"a": 10.202, "c": 6.116}, "sites": [["Ce", "6c", 0.1416, 0.3749, 0], ["Mn", "2a", 0, 0, 0.2742], ["Ga", "2b", "1/3", "2/3", 0.4205], ["S", "2b", "1/3", "2/3", 0.7887], ["S", "6c", 0.0904, 0.2361, 0.5462], ["S", "6c", 0.0974, 0.5801, 0.2707]]}}, "notes_on_the_results": {"notes": ["Through its 8 S, Ce shares faces with 2 Ce and 2 Mn, edges with 4 Ce and 1 Ga, and corners with 6 Ce, 2 Mn and 2 Ga. Through its 6 S, Mn shares faces with 6 Ce and 2 Mn, and corners with 6 Ce. Through its 4 S, Ga shares edges with 3 Ce, and corners with 6 Ce.", "The formation energy is relative to fcc Ce, antiferromagnetic δ-Mn (lower in r²SCAN than its usual form), α-Ga and orthorhombic S₈.", "The MnS in the mixture lies 45 meV per atom below its usual form, which is in space group Fm-3m (COD 9008675).", "The relaxed crystal is itself among the listed phases, one built by analogy with a form of Nd₃MnGaS₇.", "The magnetic order is undecided, since the lowest states are too close to rank with confidence.", "The band gap is direct, at A.", "Beside the open 4f shell of trivalent Ce, the gap in r²SCAN usually opens at the 4f levels, and one of this size was typically a third of HSE06's in our tests."]}, "run_times": {"relaxation_and_ground_state": ["The learned potential PET-OMat, first guess at the structure, which DFT may not use (24 atoms): 11 s on 4 vCPUs (AMD EPYC).", "r²SCAN single point (24 atoms, 36 k-points, spin-polarised): 23 min on 4 vCPUs (AMD EPYC).", "r²SCAN single point, 34 runs (spin-polarised): from 1.8 min (24 atoms, 45 k-points, light settings) to 67 min (48 atoms, 36 k-points, light settings) on 16 vCPUs (AMD EPYC), summing to 10 h.", "r²SCAN relaxation, with its SCF unconverged, 4 runs (24 atoms, 45 k-points, spin-polarised): 2.6 to 7.5 min each on 16 vCPUs (AMD EPYC), summing to 17 min.", "r²SCAN relaxation, 3 runs (24 atoms, 45 k-points, spin-polarised): from 20 min (7 steps) to 33 min (10 steps) on 16 vCPUs (AMD EPYC), summing to 77 min.", "r²SCAN relaxation (24 atoms, 45 k-points, spin-polarised, 9 steps): 34 min on 32 vCPUs (AMD EPYC).", "r²SCAN single point, with its SCF unconverged, 5 runs (24 atoms, 45 k-points, spin-polarised, light settings): 5.7 to 19 min each on 16 vCPUs (AMD EPYC), summing to 57 min.", "r²SCAN single point with band energies, 2 runs (24 atoms, 96 k-points, spin-polarised): 9.5 min (bands at 48 k-points) and 10 min (bands at 78 k-points) on 16 vCPUs (AMD EPYC).", "Together these used 225 vCPU-hours."]}}